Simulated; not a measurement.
{"material": "Co(0001) on Sn-ended CaSnO₃(010) (orthorhombic perovskite structure)", "family": "metal films on oxides and halides", "design": {"metal": "Co(0001)", "substrate": "CaSnO3(010):Sn"}, "interface": "Co(0001) on Sn-ended CaSnO₃(010) (orthorhombic perovskite structure)", "metal_structure": "hcp", "model": "A clean film on a clean face, at 0 K. It is strained to a common cell with at least six of its atoms to a layer, and never to a smaller one or a multiple of that, even where the two lattices match, so it usually meets the face at many different sites. The work of adhesion is the work to part them, or twice the metal's surface energy if that is less. The contact angle follows from it by the Young–Dupré equation.", "method": "r²SCAN+rVV10 with PAW at 450 eV, in the DFT code. The learned potential PET-MAD searched for the face's reconstruction and the film's placing, and DFT relaxed the lowest that it found, with the ceramic's lower half held and the film's outer layers rigid. There is no dipole correction. Each material's crystal and surface energy, and an insulator's band edges, were calculated once beforehand, and aren't among this design's timed runs.", "check_against_measurements": {"summary": "The work of adhesion was compared with published wetting, mostly read at second hand (Harding 1970, Ogino 1973, Li 1992, Gladkikh 2015, and others). Nearly all is of liquid drops, whose works were divided by 0.78, the median ratio of the liquids' measured tensions to the calculated surface energies. On 46 pairs, changes were 0.73 J/m² off, against 0.84 for predicting none, but changes of substrate alone were no better than predicting none, and Fe, Co and Ni on silica came out about 1 J/m² too low. So the least change is supported only for a change of metal. A single contact angle, fitted to all pairs, does better, at 0.60. Pairs that reacted in the laboratory were left out, though some are allowed here, such as Ti on MgO. The angle was not scored, and the height and the barrier are unchecked. Three pairs that were found later, on Y₂O₃ and BaTiO₃, were missed by 0.4 to 0.6 J/m², and leave those figures nearly as they are. Only 16 of the listed crystals were compared, so the rest are unchecked, as are films of Sb, Bi and compounds.", "properties": {"work of adhesion": {"bar": "missed, with an error in a change of 0.73 J/m² where at most 0.45 was allowed, and 73% of signs right where 80% were needed", "least_change_taken_as_resolved": "0.8 J/m²"}}, "failed": {"a work of adhesion's change between two substrates": "an error in a change of 0.68 J/m², against a bar of 0.45 and 0.60 for predicting no change"}}, "warnings": ["This face's ending names its highest atoms, or an ionic crystal's highest cation, which needn't make up its whole outer plane.", "The pair was screened for reactions by a potential with no spin, which can miss this metal's."], "work_of_adhesion_J_per_m2": 2.05, "work_to_part_J_per_m2": 2.05, "work_to_part_before_sides_relax_J_per_m2": 3.38, "work_to_part_by_PET_MAD_J_per_m2": 2.27, "given_back_as_sides_relax_J_per_m2": {"film": 0.14, "ceramic": 1.2}, "contact_angle_degrees": 101, "metal_surface_energy_J_per_m2": 2.55, "ceramic_surface_energy_mean_of_both_faces_J_per_m2": 1.57, "first_layer_above_highest_ceramic_atom_angstrom": 1.4, "first_layer_to_nearest_ceramic_atom": {"Co–Ca": {"least_angstrom": 4.26, "mean_angstrom": 4.67, "film_atoms": 23, "film_atoms_near_the_least": 10, "near_means_within_angstrom": 0.35}, "Co–O": {"least_angstrom": 1.94, "mean_angstrom": 2.38, "film_atoms": 23, "film_atoms_near_the_least": 15, "near_means_within_angstrom": 0.35}, "Co–Sn": {"least_angstrom": 2.56, "mean_angstrom": 2.85, "film_atoms": 23, "film_atoms_near_the_least": 12, "near_means_within_angstrom": 0.35}}, "in_the_top_angstrom_of_a_cell_of_the_bare_face": "4 O and 2 Sn", "area_angstrom2": 124.7, "film_principal_strains": [0.0554, -0.0234], "angle_as_laid_between_film_shortest_in_plane_bond_and_face_shortest_repeat_degrees": 22.4, "k_mesh": [3, 2, 1], "electron_barrier_with_HSE06_edges_eV": 1.23, "ceramic_HSE06_gap_on_its_mesh_eV": 4.28, "barrier_range_over_the_middle_atoms_eV": 0.31, "barrier_definition": "The bulk's HSE06 conduction edge, lined up on the electrostatic potential at the slab's middle atoms, less the slab's r²SCAN+rVV10 Fermi level. The range is the span of those atoms' line-ups. That span is between single sites of a thin, relaxed slab, and isn't the mean's error. In 173 test designs the innermost atoms alone moved the mean by at most about 0.25 eV.", "bulk_HSE06_and_r2SCAN_edges_seconds_on_16_CPUs": 194, "crystals": ["CaSnO₃ is indexed in Pnma, with a = 5.670 Å, b = 7.870 Å, c = 5.498 Å, as DFT relaxed it. It started from the Crystallography Open Database's entry 9015404, which PET-MAD relaxed first."], "structure_relaxed_by_PET_MAD": {"cell_angstrom": [[10.995, 0.0, 0.0], [0.0, 11.341, 0.0], [0.0, 0.0, 32.966]], "elements": ["Ca", "Ca", "Ca", "Ca", "Ca", "Ca", "Ca", "Ca", "O", "O", "O", "O", "O", "O", "O", "O", "O", "O", "O", "O", "O", "O", "O", "O", "Sn", "Sn", "Sn", "Sn", "Sn", "Sn", "Sn", "Sn", "O", "O", "O", "O", "O", "O", "O", "O", "Ca", "Ca", "Ca", "Ca", "Ca", "Ca", "Ca", "Ca", "O", "O", "O", "O", "O", "O", "O", "O", "O", "O", "O", "O", "O", "O", "O", "O", "Sn", "Sn", "Sn", "Sn", "Sn", "Sn", "Sn", "Sn", "O", "O", "O", "O", "O", "O", "O", "O", "Ca", "Ca", "Ca", "Ca", "Ca", "Ca", "Ca", "Ca", "O", "O", "O", "O", "O", "O", "O", "O", "O", "O", "O", "O", "O", "O", "O", "O", "Sn", "Sn", "Sn", "Sn", "Sn", "Sn", "Sn", "Sn", "O", "O", "O", "O", "O", "O", "O", "O", "Ca", "Ca", "Ca", "Ca", "Ca", "Ca", "Ca", "Ca", "O", "O", "O", "O", "O", "O", "O", "O", "O", "O", "O", "O", "O", "O", "O", "O", "Sn", "Sn", "Sn", "Sn", "Sn", "Sn", "Sn", "Sn", "O", "O", "O", "O", "O", "O", "O", "O", "Co", "Co", "Co", "Co", "Co", "Co", "Co", "Co", "Co", "Co", "Co", "Co", "Co", "Co", "Co", "Co", "Co", "Co", "Co", "Co", "Co", "Co", "Co", "Co", "Co", "Co", "Co", "Co", "Co", "Co", "Co", "Co", "Co", "Co", "Co", "Co", "Co", "Co", "Co", "Co", "Co", "Co", "Co", "Co", "Co", "Co", "Co", "Co", "Co", "Co", "Co", "Co", "Co", "Co", "Co", "Co", "Co", "Co", "Co", "Co", "Co", "Co", "Co", "Co", "Co", "Co", "Co", "Co", "Co", "Co", "Co", "Co", "Co", "Co", "Co", "Co", "Co", "Co", "Co", "Co", "Co", "Co", "Co", "Co", "Co", "Co", "Co", "Co", "Co", "Co", "Co", "Co"], "positions_angstrom": [[2.871, 0.36, 5.681], [2.871, 6.03, 5.681], [8.369, 0.36, 5.681], [8.369, 6.03, 5.681], [10.868, 3.195, 5.681], [10.868, 8.865, 5.681], [5.37, 3.195, 5.681], [5.37, 8.865, 5.681], [3.223, 2.606, 5.5], [3.223, 8.276, 5.5], [8.721, 2.606, 5.5], [8.721, 8.276, 5.5], [5.018, 5.441, 5.5], [5.018, 11.111, 5.5], [10.515, 5.441, 5.5], [10.515, 11.111, 5.5], [1.713, 4.588, 7.066], [1.713, 10.258, 7.066], [7.211, 4.588, 7.066], [7.211, 10.258, 7.066], [1.03, 1.754, 7.066], [1.03, 7.424, 7.066], [6.528, 1.754, 7.066], [6.528, 7.424, 7.066], [2.73, 2.85, 7.451], [2.73, 8.521, 7.451], [8.228, 2.85, 7.451], [8.228, 8.521, 7.451], [0.014, 0.015, 7.451], [0.014, 5.686, 7.451], [5.512, 0.015, 7.451], [5.512, 5.686, 7.451], [3.796, 1.109, 7.883], [3.796, 6.779, 7.883], [9.293, 1.109, 7.883], [9.293, 6.779, 7.883], [4.446, 3.944, 7.883], [4.446, 9.614, 7.883], [9.944, 3.944, 7.883], [9.944, 9.614, 7.883], [2.822, 5.36, 9.44], [2.822, 11.03, 9.44], [8.32, 5.36, 9.44], [8.32, 11.03, 9.44], [5.422, 2.525, 9.439], [5.422, 8.195, 9.439], [10.919, 2.525, 9.439], [10.919, 8.195, 9.439], [2.181, 3.057, 9.436], [2.181, 8.728, 9.436], [7.678, 3.057, 9.436], [7.678, 8.728, 9.436], [0.565, 0.222, 9.436], [0.565, 5.892, 9.436], [6.063, 0.222, 9.436], [6.063, 5.892, 9.436], [4.416, 3.97, 10.986], [4.416, 9.64, 10.986], [9.914, 3.97, 10.986], [9.914, 9.64, 10.986], [3.829, 1.135, 10.986], [3.829, 6.805, 10.986], [9.327, 1.135, 10.986], [9.327, 6.805, 10.986], [0.001, 11.34, 11.4], [0.001, 5.67, 11.4], [5.498, 11.34, 11.4], [5.498, 5.67, 11.4], [2.747, 2.834, 11.4], [2.747, 8.505, 11.4], [8.245, 2.834, 11.4], [8.245, 8.505, 11.4], [1.084, 1.697, 11.836], [1.084, 7.367, 11.836], [6.581, 1.697, 11.836], [6.581, 7.367, 11.836], [1.665, 4.532, 11.836], [1.665, 10.203, 11.836], [7.163, 4.532, 11.836], [7.163, 10.203, 11.836], [2.703, 0.297, 13.369], [2.704, 5.968, 13.364], [8.184, 0.288, 13.36], [8.169, 5.976, 13.367], [0.067, 3.128, 13.372], [0.059, 8.799, 13.357], [5.549, 3.135, 13.38], [5.551, 8.8, 13.367], [3.282, 2.627, 13.388], [3.292, 8.308, 13.387], [8.795, 2.611, 13.385], [8.787, 8.316, 13.39], [4.966, 5.467, 13.393], [4.971, 11.133, 13.392], [10.434, 5.458, 13.374], [10.448, 11.126, 13.394], [1.684, 4.554, 14.956], [1.688, 10.24, 14.987], [7.184, 4.552, 14.986], [7.197, 10.247, 15.015], [1.056, 1.712, 15.021], [1.067, 7.394, 14.956], [6.564, 1.726, 15.012], [6.56, 7.396, 14.968], [2.744, 2.84, 15.375], [2.739, 8.504, 15.368], [8.251, 2.834, 15.355], [8.234, 8.499, 15.37], [10.994, -0.018, 15.374], [10.998, 5.676, 15.336], [5.501, 0.002, 15.381], [5.506, 5.68, 15.386], [3.826, 1.13, 15.702], [3.828, 6.806, 15.734], [9.338, 1.133, 15.755], [9.32, 6.806, 15.715], [4.425, 3.966, 15.724], [4.418, 9.643, 15.736], [9.922, 3.964, 15.711], [9.911, 9.635, 15.776], [2.747, 5.392, 17.228], [2.784, 11.045, 17.196], [8.37, 5.338, 17.212], [8.297, 11.011, 17.217], [5.499, 2.57, 17.245], [5.412, 8.254, 17.308], [10.904, 2.511, 17.22], [10.916, 8.177, 17.296], [2.103, 3.082, 17.387], [2.132, 8.758, 17.374], [7.71, 3.074, 17.408], [7.631, 8.729, 17.398], [0.577, 0.183, 17.483], [0.54, 5.888, 17.336], [6.091, 0.228, 17.454], [6.146, 5.894, 17.404], [4.402, 4.106, 18.554], [4.275, 9.822, 18.636], [9.882, 4.015, 18.652], [9.727, 9.655, 18.69], [3.791, 1.307, 18.516], [3.819, 6.899, 18.573], [9.39, 1.152, 18.65], [9.381, 6.825, 18.637], [-0.201, 11.176, 19.366], [-0.049, 5.626, 19.312], [5.214, 11.487, 19.331], [5.306, 5.758, 19.287], [2.935, 2.964, 19.28], [2.843, 8.491, 19.314], [8.412, 2.729, 19.339], [8.263, 8.304, 19.321], [0.855, 2.159, 20.502], [1.035, 7.463, 19.696], [6.453, 1.989, 19.719], [6.238, 7.646, 19.626], [1.827, 4.72, 19.657], [1.786, 10.256, 20.04], [7.658, 5.322, 20.482], [6.792, 10.305, 20.444], [9.03, 1.756, 21.744], [10.929, 3.264, 21.633], [10.527, 5.639, 21.775], [10.006, 8.12, 21.709], [9.601, 10.599, 21.746], [13.352, 2.244, 21.587], [12.9, 4.789, 21.56], [12.309, 7.266, 21.565], [11.901, 9.663, 21.657], [11.372, 0.807, 21.628], [15.284, 3.668, 21.693], [14.899, 6.124, 21.696], [14.407, 8.554, 21.77], [13.814, 11.024, 21.547], [17.571, 2.556, 21.568], [17.154, 5.129, 21.544], [16.753, 7.672, 21.503], [16.238, 10.125, 21.59], [15.639, 1.218, 21.715], [8.591, 4.158, 21.538], [19.165, 6.61, 21.659], [18.741, 9.112, 21.623], [18.3, 11.534, 21.704], [10.026, 0.623, 23.577], [11.913, 2.126, 23.604], [11.517, 4.537, 23.558], [10.987, 7.047, 23.57], [10.509, 9.474, 23.566], [14.269, 1.105, 23.527], [13.836, 3.61, 23.523], [13.347, 6.105, 23.492], [12.871, 8.523, 23.544], [12.39, 10.997, 23.552], [16.22, 2.604, 23.548], [15.781, 5.04, 23.542], [15.365, 7.478, 23.549], [14.804, 10.036, 23.533], [18.613, 1.637, 23.559], [18.156, 4.032, 23.519], [17.66, 6.556, 23.539], [17.182, 9.001, 23.533], [16.71, 11.474, 23.552], [9.539, 3.142, 23.554], [9.02, 5.561, 23.594], [8.59, 8.021, 23.549], [19.104, 10.488, 23.603], [9.064, 1.747, 25.462], [10.976, 3.226, 25.462], [10.498, 5.692, 25.462], [10.02, 8.157, 25.462], [9.542, 10.622, 25.462], [13.366, 2.24, 25.462], [12.888, 4.706, 25.462], [12.41, 7.171, 25.462], [11.932, 9.636, 25.462], [11.454, 0.761, 25.462], [15.279, 3.72, 25.462], [14.801, 6.185, 25.462], [14.323, 8.65, 25.462], [13.844, 11.116, 25.462], [17.669, 2.733, 25.462], [17.191, 5.199, 25.462], [16.713, 7.664, 25.462], [16.235, 10.13, 25.462], [15.757, 1.254, 25.462], [8.586, 4.213, 25.462], [19.103, 6.678, 25.462], [18.625, 9.143, 25.462], [18.147, 11.609, 25.462], [10.02, 0.597, 27.466], [11.932, 2.076, 27.466], [11.454, 4.541, 27.466], [10.976, 7.007, 27.466], [10.498, 9.472, 27.466], [14.323, 1.09, 27.466], [13.845, 3.555, 27.466], [13.366, 6.02, 27.466], [12.888, 8.486, 27.466], [12.41, 10.951, 27.466], [16.235, 2.569, 27.466], [15.757, 5.034, 27.466], [15.279, 7.5, 27.466], [14.801, 9.965, 27.466], [18.625, 1.583, 27.466], [18.147, 4.048, 27.466], [17.669, 6.514, 27.466], [17.191, 8.979, 27.466], [16.713, 11.444, 27.466], [9.542, 3.062, 27.466], [9.064, 5.527, 27.466], [8.586, 7.993, 27.466], [19.103, 10.458, 27.466]]}, "structure_relaxed_by_DFT": {"cell_angstrom": [[10.995, 0.0, 0.0], [0.0, 11.341, 0.0], [0.0, 0.0, 32.966]], "elements": ["Ca", "Ca", "Ca", "Ca", "Ca", "Ca", "Ca", "Ca", "O", "O", "O", "O", "O", "O", "O", "O", "O", "O", "O", "O", "O", "O", "O", "O", "Sn", "Sn", "Sn", "Sn", "Sn", "Sn", "Sn", "Sn", "O", "O", "O", "O", "O", "O", "O", "O", "Ca", "Ca", "Ca", "Ca", "Ca", "Ca", "Ca", "Ca", "O", "O", "O", "O", "O", "O", "O", "O", "O", "O", "O", "O", "O", "O", "O", "O", "Sn", "Sn", "Sn", "Sn", "Sn", "Sn", "Sn", "Sn", "O", "O", "O", "O", "O", "O", "O", "O", "Ca", "Ca", "Ca", "Ca", "Ca", "Ca", "Ca", "Ca", "O", "O", "O", "O", "O", "O", "O", "O", "O", "O", "O", "O", "O", "O", "O", "O", "Sn", "Sn", "Sn", "Sn", "Sn", "Sn", "Sn", "Sn", "O", "O", "O", "O", "O", "O", "O", "O", "Ca", "Ca", "Ca", "Ca", "Ca", "Ca", "Ca", "Ca", "O", "O", "O", "O", "O", "O", "O", "O", "O", "O", "O", "O", "O", "O", "O", "O", "Sn", "Sn", "Sn", "Sn", "Sn", "Sn", "Sn", "Sn", "O", "O", "O", "O", "O", "O", "O", "O", "Co", "Co", "Co", "Co", "Co", "Co", "Co", "Co", "Co", "Co", "Co", "Co", "Co", "Co", "Co", "Co", "Co", "Co", "Co", "Co", "Co", "Co", "Co", "Co", "Co", "Co", "Co", "Co", "Co", "Co", "Co", "Co", "Co", "Co", "Co", "Co", "Co", "Co", "Co", "Co", "Co", "Co", "Co", "Co", "Co", "Co", "Co", "Co", "Co", "Co", "Co", "Co", "Co", "Co", "Co", "Co", "Co", "Co", "Co", "Co", "Co", "Co", "Co", "Co", "Co", "Co", "Co", "Co", "Co", "Co", "Co", "Co", "Co", "Co", "Co", "Co", "Co", "Co", "Co", "Co", "Co", "Co", "Co", "Co", "Co", "Co", "Co", "Co", "Co", "Co", "Co", "Co"], "positions_angstrom": [[2.871, 0.36, 5.681], [2.871, 6.03, 5.681], [8.369, 0.36, 5.681], [8.369, 6.03, 5.681], [10.868, 3.195, 5.681], [10.868, 8.865, 5.681], [5.37, 3.195, 5.681], [5.37, 8.865, 5.681], [3.223, 2.606, 5.5], [3.223, 8.276, 5.5], [8.721, 2.606, 5.5], [8.721, 8.276, 5.5], [5.018, 5.441, 5.5], [5.018, 11.111, 5.5], [10.515, 5.441, 5.5], [10.515, 11.111, 5.5], [1.713, 4.588, 7.066], [1.713, 10.258, 7.066], [7.211, 4.588, 7.066], [7.211, 10.258, 7.066], [1.03, 1.754, 7.066], [1.03, 7.424, 7.066], [6.528, 1.754, 7.066], [6.528, 7.424, 7.066], [2.73, 2.85, 7.451], [2.73, 8.521, 7.451], [8.228, 2.85, 7.451], [8.228, 8.521, 7.451], [0.014, 0.015, 7.451], [0.014, 5.686, 7.451], [5.512, 0.015, 7.451], [5.512, 5.686, 7.451], [3.796, 1.109, 7.883], [3.796, 6.779, 7.883], [9.293, 1.109, 7.883], [9.293, 6.779, 7.883], [4.446, 3.944, 7.883], [4.446, 9.614, 7.883], [9.944, 3.944, 7.883], [9.944, 9.614, 7.883], [2.822, 5.36, 9.44], [2.822, 11.03, 9.44], [8.32, 5.36, 9.44], [8.32, 11.03, 9.44], [5.422, 2.525, 9.439], [5.422, 8.195, 9.439], [10.919, 2.525, 9.439], [10.919, 8.195, 9.439], [2.181, 3.057, 9.436], [2.181, 8.728, 9.436], [7.678, 3.057, 9.436], [7.678, 8.728, 9.436], [0.565, 0.222, 9.436], [0.565, 5.892, 9.436], [6.063, 0.222, 9.436], [6.063, 5.892, 9.436], [4.416, 3.97, 10.986], [4.416, 9.64, 10.986], [9.914, 3.97, 10.986], [9.914, 9.64, 10.986], [3.829, 1.135, 10.986], [3.829, 6.805, 10.986], [9.327, 1.135, 10.986], [9.327, 6.805, 10.986], [0.001, 11.34, 11.4], [0.001, 5.67, 11.4], [5.498, 11.34, 11.4], [5.498, 5.67, 11.4], [2.747, 2.834, 11.4], [2.747, 8.505, 11.4], [8.245, 2.834, 11.4], [8.245, 8.505, 11.4], [1.084, 1.697, 11.836], [1.084, 7.367, 11.836], [6.581, 1.697, 11.836], [6.581, 7.367, 11.836], [1.665, 4.532, 11.836], [1.665, 10.203, 11.836], [7.163, 4.532, 11.836], [7.163, 10.203, 11.836], [2.695, 0.302, 13.36], [2.691, 5.978, 13.364], [8.185, 0.302, 13.355], [8.172, 5.983, 13.373], [0.06, 3.14, 13.368], [0.061, 8.809, 13.353], [5.565, 3.144, 13.364], [5.561, 8.812, 13.368], [3.305, 2.618, 13.374], [3.309, 8.3, 13.371], [8.791, 2.615, 13.376], [8.794, 8.309, 13.376], [4.953, 5.456, 13.38], [4.958, 11.138, 13.375], [10.427, 5.454, 13.363], [10.44, 11.127, 13.379], [1.666, 4.533, 14.916], [1.684, 10.234, 14.94], [7.17, 4.54, 14.959], [7.192, 10.238, 14.958], [1.062, 1.71, 14.972], [1.084, 7.381, 14.893], [6.561, 1.729, 14.979], [6.567, 7.384, 14.94], [2.745, 2.839, 15.342], [2.741, 8.505, 15.343], [8.242, 2.835, 15.351], [8.238, 8.506, 15.354], [11.0, -0.013, 15.352], [11.001, 5.685, 15.321], [5.504, -0.003, 15.352], [5.503, 5.679, 15.362], [3.836, 1.137, 15.712], [3.829, 6.804, 15.726], [9.33, 1.136, 15.726], [9.312, 6.801, 15.687], [4.405, 3.982, 15.734], [4.428, 9.637, 15.7], [9.907, 3.968, 15.698], [9.916, 9.639, 15.754], [2.783, 5.38, 17.254], [2.792, 11.043, 17.213], [8.367, 5.35, 17.219], [8.323, 11.023, 17.221], [5.442, 2.553, 17.211], [5.412, 8.22, 17.278], [10.934, 2.522, 17.192], [10.92, 8.199, 17.308], [2.151, 3.058, 17.339], [2.143, 8.75, 17.31], [7.655, 3.075, 17.411], [7.635, 8.749, 17.343], [0.586, 0.197, 17.39], [0.576, 5.91, 17.276], [6.101, 0.237, 17.363], [6.132, 5.877, 17.356], [4.484, 4.038, 18.682], [4.294, 9.773, 18.579], [9.908, 4.039, 18.586], [9.714, 9.708, 18.691], [3.834, 1.289, 18.591], [3.836, 6.881, 18.608], [9.454, 1.193, 18.598], [9.402, 6.855, 18.586], [-0.124, 11.223, 19.312], [-0.023, 5.646, 19.261], [5.294, 11.384, 19.241], [5.388, 5.759, 19.278], [2.863, 2.938, 19.272], [2.805, 8.495, 19.276], [8.444, 2.751, 19.293], [8.261, 8.34, 19.281], [1.008, 2.068, 20.213], [0.976, 7.512, 19.62], [6.634, 1.615, 19.884], [6.299, 7.632, 19.561], [1.862, 4.746, 19.556], [1.762, 10.315, 19.836], [7.53, 5.287, 20.238], [6.898, 10.235, 20.152], [9.12, 1.783, 21.78], [11.017, 3.26, 21.52], [10.508, 5.609, 21.788], [10.008, 8.153, 21.691], [9.626, 10.642, 21.726], [13.39, 2.22, 21.688], [12.924, 4.796, 21.558], [12.361, 7.261, 21.55], [11.959, 9.648, 21.67], [11.44, 0.8, 21.66], [15.292, 3.728, 21.684], [14.844, 6.227, 21.708], [14.439, 8.612, 21.795], [13.851, 11.032, 21.506], [17.606, 2.619, 21.662], [17.197, 5.117, 21.638], [16.772, 7.678, 21.492], [16.319, 10.079, 21.559], [15.643, 1.246, 21.72], [8.539, 4.168, 21.498], [19.162, 6.593, 21.598], [18.685, 9.22, 21.688], [18.256, 11.668, 21.479], [10.063, 0.709, 23.634], [11.948, 2.195, 23.612], [11.557, 4.628, 23.591], [11.027, 7.106, 23.573], [10.532, 9.579, 23.616], [14.339, 1.205, 23.624], [13.851, 3.688, 23.558], [13.384, 6.169, 23.563], [12.901, 8.62, 23.6], [12.451, 11.074, 23.539], [16.258, 2.696, 23.603], [15.792, 5.145, 23.602], [15.349, 7.605, 23.658], [14.843, 10.144, 23.576], [18.661, 1.709, 23.612], [18.184, 4.141, 23.578], [17.678, 6.634, 23.511], [17.209, 9.072, 23.558], [16.793, 11.554, 23.529], [9.598, 3.248, 23.579], [9.063, 5.667, 23.612], [8.594, 8.104, 23.606], [19.124, 10.596, 23.595], [9.076, 1.682, 25.606], [10.988, 3.161, 25.606], [10.51, 5.626, 25.606], [10.032, 8.092, 25.606], [9.554, 10.557, 25.606], [13.378, 2.175, 25.606], [12.9, 4.64, 25.606], [12.422, 7.105, 25.606], [11.944, 9.571, 25.606], [11.466, 0.695, 25.606], [15.291, 3.654, 25.606], [14.813, 6.119, 25.606], [14.335, 8.585, 25.606], [13.856, 11.05, 25.606], [17.681, 2.668, 25.606], [17.203, 5.133, 25.606], [16.725, 7.598, 25.606], [16.247, 10.064, 25.606], [15.769, 1.188, 25.606], [8.598, 4.147, 25.606], [19.115, 6.612, 25.606], [18.637, 9.078, 25.606], [18.159, 11.543, 25.606], [10.032, 0.531, 27.609], [11.944, 2.01, 27.609], [11.466, 4.476, 27.609], [10.988, 6.941, 27.609], [10.51, 9.406, 27.609], [14.335, 1.024, 27.609], [13.857, 3.489, 27.609], [13.378, 5.955, 27.609], [12.9, 8.42, 27.609], [12.422, 10.886, 27.609], [16.247, 2.503, 27.609], [15.769, 4.969, 27.609], [15.291, 7.434, 27.609], [14.813, 9.899, 27.609], [18.637, 1.517, 27.609], [18.159, 3.982, 27.609], [17.681, 6.448, 27.609], [17.203, 8.913, 27.609], [16.725, 11.379, 27.609], [9.554, 2.996, 27.609], [9.076, 5.462, 27.609], [8.598, 7.927, 27.609], [19.115, 10.392, 27.609]]}, "notes_on_the_results": {"warnings": ["The ceramic's top, from which the height is taken, is at its highest O, and 0.57 Å above the bare face's. Of the atoms in its outer 1 Å, 5 of 16 O have risen by 0.16 to 0.57 Å and 10 of 16 O have sunk by 0.11 to 0.34 Å. The rest have kept their heights within 0.1 Å."]}, "run_times": ["search of a film's placings with PET-MAD (252 atoms): 857 s on 16 vCPUs (AMD EPYC).", "r²SCAN+rVV10 relaxation of a slab (252 atoms): 4,691 s on 60 vCPUs (Intel Xeon).", "r²SCAN+rVV10 relaxation of a slab, 4 runs (92 to 160 atoms): 236 to 2,862 s each on 16 vCPUs (AMD EPYC).", "r²SCAN+rVV10 levels of a slab (252 atoms): 294 s on 60 vCPUs (AMD EPYC)."]}